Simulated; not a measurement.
{"formula": "SrAg2V4O12", "space_group": "P4/nbm", "property": "band gap under pressure", "method": {"name": "r²SCAN, from cells of slightly less and more volume with the shape and atoms relaxed, at 0 K", "program": "dft", "known_error": "In our tests of r²SCAN on nine mostly stiff crystals without moments, the gap's dE/d ln V was on average 1.0 eV from the measured one and its dE/dP 7 meV per GPa, though a soft crystal's error per GPa can be many times that."}, "notes": ["The remaining notes are on the crystal's structure and ground state.", "r²SCAN puts Cu's and Ag's filled d levels too high, so such a compound's gap is typically 0.8 to 1.5 eV too narrow, and can close."], "values": {"gap_slope_with_pressure_meV_per_GPa": -69.0, "gap_slope_with_log_volume_eV": 4.09, "least_direct_gap_slope_with_log_volume_eV": 4.09, "hydrostatic_bulk_modulus_GPa": 59.3}, "structure": {"origin_choice": 2, "cell": {"a": 10.543, "c": 4.976}, "sites": [["Ag", "4e", 0, 0, 0], ["Sr", "2a", 0.25, 0.25, 0], ["V", "8l", 0.5332, 0.25, 0.5], ["O", "8m", 0.1336, 0.8664, 0.3458], ["O", "16n", 0.0529, 0.1796, 0.2652]], "relaxed_in": "r²SCAN", "starting_structure": "a calculated one from the Materials Project"}, "ground_state": {"method": "r²SCAN", "program": "dft", "energy_above_hull_meV_per_atom": 0, "band_gap_eV": 2.18, "magnetic_order": "none"}, "notes_on_the_results": {"notes": ["With 2% less and more volume (steps of 0.02 in ln V), and the shape and atoms relaxed, the pressure changes by +1.24 and −1.13 GPa, which is a bulk modulus of 59.3 GPa. Each 1% of volume changes a by 0.27% and c by 0.45%.", "The r²SCAN gap changes by −81 meV when squeezed and by +83 meV when stretched, so dE/d ln V is 4.09 eV and dE/dP is −69.0 meV per GPa.", "The gap stays direct, so the least direct gap has nearly the same slope."]}, "run_times": {"this_property": ["r²SCAN relaxation in a fixed cell, 7 runs (38 atoms, 72 k-points): from 19 s (1 step) to 41 s (5 steps) on 16 vCPUs (AMD EPYC), summing to 3.5 min.", "r²SCAN single point with band energies, 3 runs (38 atoms, 24 k-points, bands at 11 k-points): 9 to 15 s each on 16 vCPUs (AMD EPYC), summing to 35 s.", "Together these used 65 vCPU-minutes."]}}